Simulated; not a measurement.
{"formula": "LaY2Ru2", "space_group": "P4/mbm", "property": "Mössbauer parameters", "of": {"nucleus": "99Ru"}, "method": {"name": "r²SCAN", "program": "dft", "known_error": "In our tests its isomer shifts missed 11 measured ones by 0.06 mm/s on average, of a range of 1.9."}, "notes": ["The parameters are for atoms at rest. Velocities are for the γ ray of 89.4 keV. The coupling is eQVzz, for the excited level's tabulated quadrupole moment Q of +231 mb (Stone, IAEA, INDC(NDS)-0833, 2021).", "The isomer shift is against Ru metal, from the density at the nucleus by a straight line that is fitted to the measured shifts of 11 sites. Four of those are complex ions, which we calculated in salts of our own choice. We haven't compared this nucleus's calculated couplings with measured ones."], "structure": {"cell": {"a": 8.063, "c": 3.534}, "sites": [["La", "2a", 0, 0, 0], ["Y", "4h", 0.1422, 0.6422, 0.5], ["Ru", "4g", 0.3424, 0.8424, 0]], "relaxed_in": "r²SCAN", "starting_structure": "a calculated one from the Open Quantum Materials Database"}, "values": {"sites": {"Ru": {"isomer_shift_mm_per_s": -0.04, "quadrupole_coupling_mm_per_s": -0.39, "Vzz_1e21_V_per_m2": -5.02, "asymmetry": 0.47, "Vzz_axis": "along c"}}}, "ground_state": {"method": "r²SCAN", "program": "dft", "energy_above_hull_meV_per_atom": 116, "magnetic_order": "none"}, "notes_on_the_results": {"notes": ["By Löwdin's projections, Ru's d orbitals hold 7.61 electrons, and dxy + dx²−y² − (dxz + dyz)/2 − dz² is +0.18, with z along the axis of Vzz. These counts move charge from anions to cations, so they compare only between sites with like neighbours, and to about 0.03 electron. A positive imbalance makes Vzz more positive, but uneven p orbitals, which aren't counted, often outweigh it."]}, "run_times": {"this_property": ["r²SCAN single point with electric field gradients (10 atoms, 1,600 k-points): 15 s on 16 vCPUs (AMD EPYC).", "r²SCAN single point with electric field gradients (10 atoms, 792 k-points): 18 s on 4 vCPUs (AMD EPYC).", "r²SCAN single point (10 atoms, 400 k-points): 21 s on 4 vCPUs (AMD EPYC).", "Together these used 6.6 vCPU-minutes."]}}